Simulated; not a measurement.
{"formula": "Bi16O25", "space_group": "I-42m", "property": "phonon spectrum", "method": {"name": "harmonic phonons by finite displacements in r²SCAN", "program": "Our DFT code for the forces and phonopy 4.13 for the interpolation, with our own scripts for the force constants and sums", "known_error": "In our tests of r²SCAN, 11 of 136 crystals with a measured structure had an imaginary mode, and in 7 crystals whose lowest mode was at 20i to 73i cm⁻¹, VASP's lay within 9 cm⁻¹ of it."}, "notes": ["The force constants are from frozen waves at 4 distinct wavevectors, on a superlattice that is at least 19 Å across.", "The zone's boundary is listed only where a wave doubles the cell.", "The dispersion's lines are in the reciprocal axes of the conventional cell, and run from Γ up to the wave that doubles the primitive cell. A point with * is interpolated, which is least sure for the lowest branches, and can make a real mode imaginary. Without the LO–TO splitting, its longitudinal modes may be too low at ζ = 0, and any interpolated point is less sure. Only the lowest and the highest modes are listed, and … stands for the rest.", "A negative frequency is an imaginary one.", "Wavevectors q are in the reciprocal axes of the conventional cell.", "The vibrations are calculated without spin–orbit coupling, which can shift them with such heavy atoms.", "The remaining notes are on the crystal's structure and ground state.", "Where the moments lie on non-metals, the gap in r²SCAN can be far narrower than a hybrid functional's.", "r²SCAN can choose the wrong magnetic order, or give one to a crystal that really has none."], "caution": "Some of these results are doubtful; see the notes after them.", "values": {"has_imaginary_modes": true, "most_imaginary_frequency_cm-1": -367, "most_imaginary_at": "Γ", "highest_frequency_cm-1": 655, "optical_frequencies_at_gamma_cm-1": [-367, -367, -102, -38, -18, 33, 33, 38, 41, 41, 42, 42, 42, 44, 46, 52, 57, 57, 69, 69, 69, 69, 77, 79, 85, 86, 90, 90, 94, 100, 100, 103, 103, 104, 106, 106, 121, 121, 126, 127, 129, 132, 132, 139, 139, 140, 140, 141, 148, 152, 153, 161, 161, 166, 172, 172, 172, 177, 180, 180, 186, 186, 192, 192, 192, 197, 212, 214, 219, 219, 237, 237, 249, 270, 270, 277, 277, 285, 285, 285, 287, 287, 290, 290, 295, 299, 311, 323, 323, 355, 359, 359, 416, 416, 442, 447, 462, 462, 466, 466, 483, 483, 483, 487, 489, 489, 496, 505, 506, 529, 529, 553, 588, 588, 588, 609, 626, 626, 634, 655], "frequencies_at_zone_boundary_cm-1": {"q = (1/2, 1/2, 0)": [-359, -320, -98, -33, -26, 9, 26, 31, 35, 41, 43, 45, 46, 46, 47, 53, 56, 60, 61, 66, 67, 68, 69, 71, 71, 74, 74, 77, 78, 82, 83, 87, 90, 90, 94, 96, 98, 104, 106, 118, 119, 122, 125, 125, 128, 129, 131, 134, 134, 135, 136, 139, 142, 147, 155, 156, 162, 165, 166, 168, 173, 180, 184, 193, 199, 200, 202, 205, 205, 217, 217, 220, 222, 238, 247, 250, 251, 260, 263, 277, 281, 282, 287, 288, 291, 298, 298, 303, 310, 316, 319, 330, 349, 360, 376, 418, 420, 441, 447, 448, 466, 469, 471, 478, 478, 487, 489, 492, 493, 496, 499, 521, 528, 536, 544, 590, 590, 592, 619, 626, 627, 634, 643], "q = (1/2, 0, 1/2)": [-348, -337, -97, 8, 15, 22, 30, 33, 35, 37, 41, 42, 45, 46, 49, 51, 52, 54, 56, 59, 62, 63, 66, 71, 72, 73, 75, 76, 77, 82, 82, 86, 89, 100, 101, 103, 104, 108, 110, 117, 118, 119, 121, 125, 126, 129, 130, 131, 132, 138, 140, 142, 143, 150, 154, 156, 156, 166, 168, 175, 177, 179, 188, 188, 190, 193, 197, 204, 204, 213, 214, 228, 228, 241, 243, 252, 257, 271, 274, 276, 277, 280, 284, 290, 292, 293, 294, 306, 312, 320, 329, 335, 341, 350, 359, 425, 427, 438, 440, 457, 458, 467, 474, 478, 479, 485, 488, 493, 494, 496, 498, 508, 519, 548, 559, 587, 592, 593, 616, 622, 624, 641, 642], "q = (0, 0, 1)": [-334, -334, -93, -20, -13, 7, 7, 21, 30, 33, 33, 47, 47, 49, 55, 56, 56, 56, 61, 63, 63, 63, 65, 74, 74, 76, 76, 77, 78, 83, 85, 92, 97, 98, 98, 100, 101, 101, 104, 104, 104, 109, 119, 124, 124, 125, 126, 130, 131, 131, 131, 141, 142, 142, 145, 146, 146, 155, 158, 165, 171, 171, 179, 196, 200, 211, 211, 220, 220, 222, 222, 236, 238, 239, 243, 245, 247, 258, 258, 270, 270, 273, 276, 297, 297, 298, 306, 306, 306, 323, 323, 325, 359, 370, 389, 421, 428, 428, 428, 462, 466, 468, 468, 474, 474, 481, 482, 485, 490, 490, 490, 506, 540, 540, 591, 592, 592, 599, 620, 621, 621, 628, 634]}, "dispersion_cm-1": {"(ζ, 0, 0)": {"ζ = 0": [-367, -367, -102, -38, -18, 0, 0, 0, 33, 33, 38, 41, 41, 42, 42, 42, 44, 46, 52, 57, 57, 69, "…", 588, 609, 626, 626, 634, 655], "ζ = 1/2*": [-352, -336, -98, -32, -17, 24, 26, 32, 37, 37, 43, 44, 47, 47, 51, "…", 615, 627, 628, 630, 646], "ζ = 1": [-334, -334, -93, -20, -13, 7, 7, 21, 30, 33, 33, 47, 47, 49, 55, 56, 56, 56, 61, 63, "…", 599, 620, 621, 621, 628, 635]}, "(ζ, ζ, 0)": {"ζ = 0": [-367, -367, -102, -38, -18, 0, 0, 0, 33, 33, 38, 41, 41, 42, 42, 42, 44, 46, 52, 57, 57, 69, "…", 588, 609, 626, 626, 634, 655], "ζ = 1/4*": [-363, -343, -100, -36, -20, 21, 22, 25, 33, 36, 36, 41, 43, 47, 51, "…", 612, 626, 629, 631, 651], "ζ = 1/2": [-359, -320, -98, -33, -26, 9, 26, 31, 35, 41, 43, 45, 46, 46, 47, "…", 619, 626, 627, 634, 643]}, "(0, 0, ζ)": {"ζ = 0": [-367, -367, -102, -38, -18, 0, 0, 0, 33, 33, 38, 41, 41, 42, 42, 42, 44, 46, 52, 57, 57, 69, "…", 588, 609, 626, 626, 634, 655], "ζ = 1/2*": [-348, -348, -97, -25, -9, 20, 20, 22, 25, 35, 35, 37, 41, 41, 47, 47, 54, 57, 57, 59, 61, "…", 592, 592, 614, 624, 624, 630, 650], "ζ = 1": [-334, -334, -93, -20, -13, 7, 7, 21, 30, 33, 33, 47, 47, 49, 55, 56, 56, 56, 61, 63, "…", 599, 620, 621, 621, 628, 635]}}, "density_of_states": {"bin_width_cm-1": 40, "percent_of_modes": [5, 14, 10, 13, 8, 6, 6, 7, 3, 1, 3, 5, 6, 2, 3, 3, 1], "percent_imaginary": 3.9}, "mean_frequency_cm-1": null, "zero_point_energy_meV_per_atom": null, "vibrational_entropy_J_per_K_mol_atoms": null, "isochoric_heat_capacity_J_per_K_mol_atoms": null}, "structure": {"cell": {"a": 11.036, "c": 11.213}, "sites": [["Bi", "8i", 0.124, 0.124, 0.3741], ["Bi", "8i", 0.1313, 0.1313, 0.8849], ["Bi", "16j", 0.1287, 0.371, 0.6296], ["O", "2a", 0, 0, 0], ["O", "8f", 0.2968, 0, 0], ["O", "8g", 0.3009, 0, 0.5], ["O", "8i", 0.2444, 0.2444, 0.2941], ["O", "8i", 0.2465, 0.2465, 0.5483], ["O", "16j", 0.0017, 0.1992, 0.7547]], "relaxed_in": "r²SCAN", "starting_structure": "a calculated one from the Materials Project"}, "ground_state": {"method": "r²SCAN", "program": "our DFT code", "energy_above_hull_meV_per_atom": 45, "magnetic_order": "ferromagnetic"}, "notes_on_the_results": {"notes": ["With so small a gap the electrons are smeared by 0.15 eV, as a metal's are, which can put some of them across it.", "The band gap in r²SCAN is too small for Born charges, so the LO–TO splitting is left out near Γ, and the top of each band of modes may be too low. So may the highest frequency, and any gap between the bands may be too wide or not be real.", "There are imaginary modes at 4 of the 4 wavevectors that were calculated. The lowest calculated mode is 367i cm⁻¹ at Γ. It has 98% of its kinetic energy on O, and moves the atoms mostly perpendicular to c. O moves furthest. So the crystal, as calculated, would distort at 0 K.", "The sums over the modes don't count as values, since they need every mode to be real. With every imaginary mode, which is 3.9% of all, taken as a real one of the same size, the sums over the zone give a mean frequency of 241 cm⁻¹, a zero-point energy of 44.8 meV per atom, and at 298 K an entropy of 31.4 and a heat capacity of 21.5 J/(K·mol of atoms). The lowest gap in the spectrum runs from 389 to 416 cm⁻¹.", "In a magnet with a gap, an imaginary mode of over half the spectrum's highest frequency may mean that the electrons' calculated state is itself unstable, or nearly so, to another order of charges or orbitals. Its size may then be far off, and it needn't show that the real crystal distorts.", "The forces are those of its calculated ferromagnetic order at 0 K.", "The remaining notes are on the crystal's structure and ground state.", "The ground state's band edges weren't searched for again with spin–orbit coupling, so its gap with that may be too wide."]}, "run_times": {"this_property": ["Our DFT code, r²SCAN single point, 155 runs (spin-polarised): from 59 s (41 atoms, 4×4×4 k-mesh) to 13 min (82 atoms, 32 k-points) on 16 vCPUs, summing to 14 h.", "phonopy, phonon spectrum and thermal properties from given force constants (41 atoms): 4 s on 4 vCPUs (AMD EPYC).", "phonopy, phonon density of states from given force constants (41 atoms): 2 s on 4 vCPUs (AMD EPYC).", "phonopy, phonon dispersion from given force constants (41 atoms): 2 s on 4 vCPUs (AMD EPYC).", "Together these used 223 vCPU-hours."]}}